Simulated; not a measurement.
{"formula": "Sr2NiAuIn4", "space_group": "Amm2", "property": "Bader charges", "method": {"name": "r²SCAN, with Bader's analysis of the density", "program": "our DFT code", "known_error": "In our tests on over 100 crystals, our DFT code's and VASP's mean charges of an element differed by 0.01 e in the median, and by about 0.3 e at most, in perchlorates, where our DFT code's match a calculation with all the electrons."}, "notes": ["Sites are numbered by element in the order of the structure's list, and are given only where an element's atoms differ by 0.05 e or more.", "A Bader charge is not an oxidation state: in a salt it's usually smaller, and in an alloy it also counts how the atoms share the space.", "Our own script averages the atoms' charges, and gives any maximum of the density on a bond between two like atoms of a non-metal or metalloid to those atoms.", "Electrons between the atoms, as in an electride, count as an atom's unless the density has a maximum there.", "The values leave out spin–orbit coupling."], "values": {"mean_charges_e": {"Sr": 1.36, "Ni": -0.72, "Au": -1.3, "In": -0.17}, "charges_of_unlike_sites_e": {"In1": -0.21, "In2": -0.13}, "mean_basin_volumes_Å3": {"Sr": 20.2, "Ni": 19.4, "Au": 28.3, "In": 27.6}}, "structure": {"cell": {"a": 7.842, "b": 4.452, "c": 11.377}, "sites": [["Sr", "2a", 0, 0, 0], ["Sr", "2b", 0.5, 0, 0.1119], ["Ni", "2a", 0, 0, 0.2744], ["Au", "2b", 0.5, 0, 0.8311], ["In", "4c", 0.1852, 0, 0.7092], ["In", "4c", 0.2901, 0, 0.3968]], "relaxed_in": "r²SCAN", "starting_structure": "a calculated one from the Open Quantum Materials Database"}, "ground_state": {"method": "r²SCAN", "program": "our DFT code", "energy_above_hull_meV_per_atom": 52, "magnetic_order": "none"}, "run_times": {"this_property": ["Our DFT code, r²SCAN single point with Bader charges (8 atoms, 540 k-points): 66 s on 4 vCPUs (AMD EPYC)."]}}